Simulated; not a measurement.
{"formula": "BaNiO2", "space_group": "Cmcm", "property": "phonon-limited carrier mobility", "of": {"carriers": "electrons"}, "method": {"name": "An attempt at the iterated Boltzmann equation with all phonons and electron–phonon matrix elements in PBEsol at the structure given, dipoles and quadrupoles included, on bands that our own script fitted to HSE06's, with spin–orbit coupling in the bands but not in the permittivities", "program": "ABINIT 10.8.3, and our DFT code for HSE06's bands", "known_error": "In our tests it found imaginary phonons in several crystals that exist at 300 K, among them halides of silver and thallium, and cubic perovskites."}, "notes": ["The remaining notes are on the crystal's structure and ground state.", "In a compound of low-spin Fe, Co or Ni without moments, the gap in r²SCAN+U can be too wide as well as too narrow."], "caution": "Some of these results are doubtful; see the notes after them.", "values": {"drift_mobility_300K_cm2_per_V_s": null}, "structure": {"cell": {"a": 5.73, "b": 9.231, "c": 4.749}, "sites": [["Ba", "4c", 0, 0.3456, 0.25], ["Ni", "4a", 0, 0, 0], ["O", "8g", 0.2196, 0.0804, 0.25]], "relaxed_in": "r²SCAN+U (U = 2.4 eV on Ni)", "starting_structure": "a calculated one from the Materials Project"}, "ground_state": {"method": "r²SCAN+U", "program": "our DFT code", "energy_above_hull_meV_per_atom": 22, "magnetic_order": "none"}, "notes_on_the_results": {"notes": ["No value is given, since in HSE06 some of the carriers lie in a valley that PBEsol describes too poorly, and since our fit of PBEsol's bands to HSE06's misses some of HSE06's levels near the edge by too much, and since the crystal has imaginary phonons in PBEsol at this structure, which wasn't relaxed in PBEsol. The crystal may distort, or be held by its atoms' own motion, or PBEsol may be wrong at this structure. The valleys that are named are PBEsol's, so their places and number may be wrong, above all if it inverts the bands.", "The run's numbers follow all the same, and may be far off. Its mobility at 300 K came out at 14 cm²/(V s) as a mean over directions, with 16 along a, 18 along b and 8.3 along c. The imaginary phonons, which reach about 2.3i meV, are left out of the scattering. Real phonons near zero energy scatter too strongly, since nothing here stiffens them as the atoms' own motion would at 300 K.", "The electrons lie in one valley at Γ. The band's next minimum is 0.47 eV further from the gap, in four valleys near k = (0.5, 0.5, 0.33) in the cell's reciprocal vectors. The valleys' places and number are PBEsol's.", "Averaged over the electrons at 300 K, their conductivity mass is 0.74 mₑ as a mean over directions and their density-of-states mass 1.18 mₑ. The mobility and that conductivity mass imply that they lose their momentum every 5.8 fs.", "With PBEsol's gap widened by 2.54 eV, and without spin–orbit coupling, the electronic permittivity is 4.4 as a mean over directions. The highest phonon has 72 meV.", "With a third as many wavevectors for the carriers, the mobility is 25% higher, so a finer mesh would probably lower it further."]}, "run_times": {"this_property": ["ABINIT, PBEsol search for band valleys with its ground state (8 atoms, bands with spin–orbit coupling): 84 min on 32 vCPUs (Intel Xeon).", "ABINIT, PBEsol DFPT electron–phonon coupling with its ground state and iterative Boltzmann mobilities, completed despite an imaginary phonon (8 atoms, 36-point q-mesh, k-meshes up to 34×34×18 near the band edge, bands with spin–orbit coupling): 11 h on 60 vCPUs (AMD EPYC)."]}}